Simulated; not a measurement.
{"formula": "Ba2CrTiO6", "space_group": "I4/mmm", "property": "orbital make-up of the electronic states", "method": {"name": "r²SCAN+U (U = 1 eV on Cr and 1.4 eV on Ti), with Löwdin's projections of the states", "program": "our DFT code", "known_error": "In our tests on eleven compounds of Cr to Ni, VASP's U, which acts on other orbitals than our DFT code's, gave the d states 1 to 9 points more of the valence edge, in one made the lowest empty state another band's, and moved the d states' centre up by up to 0.4 eV and the anion's p down by up to 0.6 in the five where those were compared, while another choice of orbitals often changes a share by 10 to 60% of itself."}, "notes": ["Our DFT code projects the states on free atoms' orbitals, made orthogonal by Löwdin's method, and our own script averages over energy, so counts and shares are approximate.", "A shell's centre is the mean energy of the middle 80% of its filled states, over all its element's atoms, and its marks are the means around their 10% and 90% points. Its count includes its share of the bonds, so a formally empty shell has one too.", "What a shell has below the lowest energy that is counted, as in the 2s bands of N, O and F, is left out, so its count can be short.", "Energies are from the valence-band top, and states are counted down to −12 eV, or −17 for Ba 5p. A shell may have gaps between its marks, so its centre is a mean and needn't be a level. Weight in a distant band can pull a mark far out, and the centre too.", "The U lowers the filled states of the shell that it acts on and raises the empty ones, so these figures depend on its size.", "The shares of the highest filled and the lowest empty state are means over any states that are degenerate with them. Those within 0.3 eV can differ, since a flatter band nearby can outweigh that state.", "The rest of the states lies in shells that aren't named, such as most elements' outer s, or in no orbital, as between the atoms. Most metals' empty p shells aren't projected on, so their neighbours' counts and shares take in part of that weight.", "The empty d shell of Ba is projected on for the shares, and not for the counts.", "The d shell of Ba is wide enough to take in part of the neighbours' states, so its weight in the filled states can be too high.", "These states are calculated without spin–orbit coupling, which would split Ba 5p.", "The remaining notes are on the crystal's structure and ground state.", "r²SCAN+U can choose the wrong magnetic order, or give one to a crystal that really has none.", "With a U, an order of the d orbitals can distort a crystal far more than it really does."], "caution": "The crystal's structure or ground state is in some doubt; see the notes after the results.", "values": {"filled_shells": {"Ba 5p": {"electrons_per_atom": 5.9, "centre_eV": -10.15, "lower_mark_eV": -10.6, "upper_mark_eV": -7.8}, "Cr 3d": {"electrons_per_atom": 4.0, "centre_eV": -3.04, "lower_mark_eV": -4.6, "upper_mark_eV": -0.2}, "Ti 3d": {"electrons_per_atom": 2.0, "centre_eV": -3.21, "lower_mark_eV": -4.9, "upper_mark_eV": -1.5}, "O 2p": {"electrons_per_atom": 5.1, "centre_eV": -2.35, "lower_mark_eV": -4.5, "upper_mark_eV": -0.6}}, "shares_within_0.3_eV_of_the_valence_band_top_percent": {"O 2p": 61, "Cr 3d": 31, "Ba 5d": 3, "Ti 3d": 1, "the rest": 3}, "shares_within_0.3_eV_of_the_conduction_band_bottom_percent": {"Cr 3d": 62, "O 2p": 20, "Ti 3d": 13, "Ba 5d": 2, "the rest": 2}, "shares_of_the_highest_filled_state_percent": {"O 2p": 65, "Cr 3d": 29, "Ba 5d": 1, "Ti 3d": 1, "the rest": 4}, "shares_of_the_lowest_empty_state_percent": {"Cr 3d": 67, "Ti 3d": 18, "O 2p": 11, "Ba 5d": 2, "the rest": 2}}, "structure": {"cell": {"a": 5.572, "c": 8.002}, "sites": [["Ba", "4d", 0, 0.5, 0.25], ["Cr", "2a", 0, 0, 0], ["Ti", "2b", 0, 0, 0.5], ["O", "4e", 0, 0, 0.2544], ["O", "8h", 0.2444, 0.2444, 0]], "relaxed_in": "r²SCAN+U (U = 1 eV on Cr and 1.4 eV on Ti)", "starting_structure": "a calculated one from the Alexandria database"}, "ground_state": {"method": "r²SCAN+U", "program": "our DFT code", "energy_above_hull_meV_per_atom": 63, "magnetic_order": "antiferromagnetic"}, "notes_on_the_results": {"notes": ["The highest energy at which Ba 5p holds most of the states is −9.74 eV, and the next band begins 4.35 eV above that.", "The remaining notes are on the crystal's structure and ground state.", "The crystal's structure is within 0.1 Å of space group Fm-3m.", "The crystal's relaxation began in space group Fm-3m with 10 atoms in the primitive cell, and didn't keep that symmetry.", "Against the structure on which the magnetic orders were first compared, the lowest one's relaxation strains the crystal by up to 1.1% and shifts atoms by up to 0.05 Å.", "The electrons with a U may settle in several states, and this is the lowest that a search found in this cell.", "In our tests on oxides of tetravalent or pentavalent Cr, so narrow a gap in r²SCAN with a U was typically a quarter of HSE06's. So it may be several times too narrow, though the only one that we could set against measurement was too wide."]}, "run_times": {"this_property": ["Our DFT code, r²SCAN+U single point with density of states, 2 runs (20 atoms, 245 k-points, 700-point k-mesh for the density of states, spin-polarised): 72 s to 3.4 min each on 16 vCPUs.", "Of these, the runs added for the analysis of the shells (methods run: r²SCAN+U) used 54 vCPU-minutes.", "Of these, the runs added for the analysis of the band edges (methods run: r²SCAN+U) used 19 vCPU-minutes.", "A calculation may also rest on runs that weren't added for it."]}}